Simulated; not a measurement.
{"formula": "Hf3Ag5", "space_group": "P4/mmm", "property": "electric field gradients and quadrupole couplings", "method": {"name": "r²SCAN", "program": "dft", "known_error": "In our tests on 74 crystals, 83 quadrupole couplings of various elements lay typically 10% from the measured ones, and within 25% four times in five, though small ones can be far off."}, "notes": ["The gradients are for atoms at rest. Vzz is the tensor's principal value of largest size. A coupling is the size of eQVzz/h, for the isotope's tabulated quadrupole moment Q (Stone, IAEA, INDC(NDS)-0833, 2021). A site's number counts its element's sites in the structure's order.", "Spin–orbit coupling is left out, which can move the gradients at and beside Hf. In our tests it moved some heavy elements' by next to nothing, and Bi's in Bi₂Se₃ by over half."], "caution": "Some of these results are doubtful; see the notes after them.", "values": {"sites": {"Hf1": {"Vzz_1e21_V_per_m2": 16.5, "asymmetry": 0.0, "Vzz_axis": "along c", "isotope": "177Hf", "quadrupole_coupling_size_MHz": 1344, "highest_NQR_line_MHz": 288}, "Hf2": {"Vzz_1e21_V_per_m2": 7.72, "asymmetry": 0.0, "Vzz_axis": "along c", "isotope": "177Hf", "quadrupole_coupling_size_MHz": 629, "highest_NQR_line_MHz": 135}, "Ag1": {"Vzz_1e21_V_per_m2": 1.27, "asymmetry": 0.0}, "Ag2": {"Vzz_1e21_V_per_m2": -4.38, "asymmetry": 0.0}, "Ag3": {"Vzz_1e21_V_per_m2": -0.33, "asymmetry": 0.0}}}, "structure": {"cell": {"a": 3.296, "c": 14.02}, "sites": [["Hf", "1a", 0, 0, 0], ["Hf", "2h", 0.5, 0.5, 0.1437], ["Ag", "1b", 0, 0, 0.5], ["Ag", "2g", 0, 0, 0.2709], ["Ag", "2h", 0.5, 0.5, 0.3861]], "relaxed_in": "r²SCAN", "starting_structure": "a calculated one from the Alexandria database"}, "ground_state": {"method": "r²SCAN", "program": "dft", "energy_above_hull_meV_per_atom": 79, "magnetic_order": "none"}, "notes_on_the_results": {"notes": ["At Ag1, Ag2 and Ag3, a coarser mesh of k-points may change the gradient by up to a quarter, or by 0.04 × 10²¹ V/m² where it is small."]}, "run_times": {"this_property": ["r²SCAN single point with electric field gradients (8 atoms, 2,592 k-points): 29 s on 16 vCPUs (Intel Xeon).", "r²SCAN single point with electric field gradients (8 atoms, 1,176 k-points): 40 s on 4 vCPUs (Intel Xeon).", "Together these used 10 vCPU-minutes."]}}